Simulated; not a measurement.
{"reaction": "Nb(OEt)5 → NbH(OEt)4 + MeCHO", "what": "β-Hydride elimination from OEt in pentaethoxoniobium, in the gas", "ligands": {"OEt": "ethoxo"}, "about": "Each species is calculated as one uncharged molecule in vacuum, in its lowest form found, whatever its form in a real solid, liquid or vapour. Molecules are chosen to fill series, and some have never been made.", "series": ["β-Hydride elimination from OEt in M(OEt)5, in the gas", "β-Hydride elimination from X in NbX5, in the gas"], "method": {"program": "The DFT code, in Gaussian basis sets, with all electrons and scalar relativity (X2C).", "structures": "Shapes, conformers and spins were searched with the learned potential OrbMol-v2. The lowest few of each spin were then relaxed in PBE0-D3(BJ), which also gave the harmonic vibrations. That used x2c-TZVPPall on C and H, and the energies' basis on other atoms.", "energies": "Single points on those structures, each with a search for lower electronic states, in x2c-TZVPPall (quadruple zeta from K on) with added diffuse functions, and with no counterpoise correction. Open shells are unrestricted, and so is a singlet where that lowers it. Each species has the spin that is lowest in ωB97M-V, which is the main method. ωB97M(2) is a double hybrid.", "CCSD(T)": "On restricted Hartree–Fock orbitals, in x2c-TZVPPall, plus MP2's change on going to x2c-QZVPPall with added diffuse functions. Hf to Hg instead have cc-pwCVTZ-PP and cc-pwCVQZ-PP, with core potentials. The valence is correlated, with any shells just under it, and the rest is frozen. It isn't extrapolated to a complete basis.", "thermal_terms": "An ideal gas at 1 bar, of rigid rotors with PBE0-D3(BJ)'s unscaled harmonic vibrations. The entropy of modes under about 100 cm⁻¹ is damped by Grimme's formula. Only one conformer counts, so entropies and free energies of floppy molecules are rough. All the methods share these terms, and the spin–orbit shift.", "charges_and_bond_orders": "Intrinsic charges and spin populations come from the DFT code's own form of intrinsic atomic orbitals, and bond orders are Wiberg–Mayer indices in similar orbitals.", "spin_orbit_coupling": "Its shift is that of self-consistent two-component PBE0, in a triple-zeta basis with spin–orbit core potentials on heavy atoms. A light degenerate radical has its first-order lowering instead, and a free F, Cl or Br atom has its hydride's shift plus that lowering (an atom's from the DFT code's built-in PBE atom)."}, "check_against_measurements": "This kind of step is unchecked, as the check had no such case. On 16 measured enthalpies of reductive elimination (of H2, CH4, SiH4 or a halogen, mostly from groups 13 and 14), ωB97M-V is off by a mean of 11 kJ/mol (3.7%), and passes the marks that were set beforehand.", "check_of_the_search": "Of 139 random reactions that were searched again, with 2.5 times the effort and other random starts, 0 of 263 species and 2 of 32 saddles came out over 4 kJ/mol lower. The largest fall in a barrier was 41 kJ/mol (13%). The reaction enthalpies moved by a mean of 0.1 kJ/mol (0.04%). That leaves out 1 whose repeat hadn't ended.", "products_less_reactants": {"enthalpy_at_298_K_kJ_per_mol": {"ωB97M-V": 183.2, "PBE0-D3(BJ)": 187.5, "r²SCAN-D4": 191.3, "ωB97M(2)": 187.9, "CCSD(T)": 187.6}, "agreement": "The 5 values agree on its sign. They span 8 kJ/mol, or 4% of ωB97M-V's.", "its_parts_kJ_per_mol": {"ωB97M-V electronic energy": 201.3, "spin–orbit shift": -0.1, "PBE0-D3(BJ) zero-point energy": -19.0, "heating to 298 K": 0.9}, "PBE0-D3(BJ)_entropy_at_298_K_J_per_mol_K": 182, "ωB97M-V_Gibbs_energy_at_1_bar_kJ_per_mol": {"298 K": 129, "500 K": 90, "700 K": 51}, "D3(BJ)_dispersion's_part_of_PBE0's_value_kJ_per_mol": 15.8}, "barrier": {"path": "One step, in the reactant's spin, in which a hydrogen moves from the ligand's β carbon to the centre, through a four-membered ring. No other mechanism was searched, and one may be faster.", "search": "It's the lowest found in 48 tries with the learned potential OrbMol-v2, refined in PBE0-D3(BJ). Only the potential's own saddle, which lies close by, was followed downhill to both sides. ", "check_against_measurements": "This reaction counts as unchecked, as the check had too few cases like it. A check on 9 measured activation energies (of β-hydride elimination from alkyls of B, Al and Ga, and of the decay of SiH4, Si2H6 and GeH4) missed its marks, as only 5 gave a saddle in PBE0. With ωB97M-V added for such saddles, 9 of the same cases give one, and ωB97M-V is off by a mean of 10 kJ/mol (6.3%), and most on Si2H6, whose saddle lies under its products. Its changes between like molecules are 83% off, and too few are clear for a verdict.", "notes": ["In enthalpy the saddle lies below the separate products, so parting those takes more than this barrier."], "from_the_separate_reactants_to_the_saddle_without_tunnelling": {"enthalpy_at_298_K_kJ_per_mol": {"ωB97M-V": 162.9, "PBE0-D3(BJ)": 170.3, "r²SCAN-D4": 167.0, "ωB97M(2)": 167.4}, "agreement": "The 4 values agree on its sign. They span 7 kJ/mol, or 5% of ωB97M-V's.", "no_value": {"CCSD(T)": "A run failed, or lacked memory."}, "its_parts_kJ_per_mol": {"ωB97M-V electronic energy": 178.3, "spin–orbit shift": 0.0, "PBE0-D3(BJ) zero-point energy": -14.6, "heating to 298 K": -0.8}, "PBE0-D3(BJ)_entropy_at_298_K_J_per_mol_K": -6, "ωB97M-V_Gibbs_energy_at_1_bar_kJ_per_mol": {"298 K": 165, "500 K": 165, "700 K": 165}, "D3(BJ)_dispersion's_part_of_PBE0's_value_kJ_per_mol": -1.9}, "saddle_in_PBE0-D3(BJ)": {"imaginary_wavenumber_cm⁻¹": 81, "breaking": [{"bond": "C–H", "length_Å": 2.277, "order": 0.06}, {"bond": "Nb–O", "length_Å": 2.475, "order": 0.17}], "forming": [{"bond": "Nb–H", "length_Å": 1.826, "order": 0.67}], "moving_hydrogen's_intrinsic_charge_e": -0.34, "centre's_intrinsic_charge_e": 1.63, "atoms_Å": "Nb 0.000 0.000 0.000; C -4.127 -0.766 0.065; C -2.778 -0.935 0.660; O -2.162 -0.035 1.204; H -4.104 -1.126 -0.966; H -4.835 -1.403 0.604; H -4.451 0.271 0.100; H -2.369 -1.956 0.655; H -1.234 -0.886 -1.013; C 1.346 -3.579 -0.516; C 0.121 -3.116 0.242; O 0.238 -1.780 0.620; H 2.241 -3.464 0.097; H 1.477 -2.987 -1.423; H 1.247 -4.631 -0.794; H -0.016 -3.723 1.145; H -0.771 -3.243 -0.386; C -0.849 2.840 2.436; C -0.167 1.525 2.743; O 0.381 0.950 1.592; H -0.145 3.542 1.986; H -1.673 2.686 1.739; H -1.244 3.285 3.352; H -0.877 0.828 3.199; H 0.650 1.677 3.457; C 1.875 0.382 -3.407; C 2.095 0.898 -2.004; O 1.551 0.009 -1.060; H 2.326 -0.604 -3.531; H 0.807 0.299 -3.618; H 2.322 1.062 -4.137; H 3.165 0.996 -1.794; H 1.639 1.887 -1.886; C -2.700 2.814 -1.435; C -1.725 1.774 -1.945; O -0.809 1.428 -0.957; H -3.415 3.085 -2.214; H -3.250 2.430 -0.573; H -2.170 3.715 -1.122; H -1.181 2.169 -2.814; H -2.258 0.875 -2.279"}}, "rates": {"method": "Transition-state theory for this one path, with no tunnelling or recrossing. It's capped where the step or its reverse would outrun the collisions of hard spheres 5 Å across. It's the forward rate alone, in the high-pressure limit, so a small molecule at a reactor's pressure can be far slower, and a surface far faster. The rates aren't checked against measurements, and an error of 10 kJ/mol changes one 8-fold at 300 °C. The methods share their entropies, whose error can be tenfold too, and isn't in the spread.", "200 °C": {"log10_of_the_rate_per_s": {"ωB97M-V": -5.2, "PBE0-D3(BJ)": -6.0, "r²SCAN-D4": -5.7, "ωB97M(2)": -5.7}, "spread_across_methods_in_powers_of_ten": 0.8, "in_ωB97M-V": {"set_by": "the saddle", "ΔH_kJ_per_mol": 163, "log10_of_the_prefactor_of_exp(−ΔH/RT)_per_s": 12.7}}, "300 °C": {"log10_of_the_rate_per_s": {"ωB97M-V": -2.0, "PBE0-D3(BJ)": -2.6, "r²SCAN-D4": -2.3, "ωB97M(2)": -2.4}, "spread_across_methods_in_powers_of_ten": 0.7, "in_ωB97M-V": {"set_by": "the saddle", "ΔH_kJ_per_mol": 162, "log10_of_the_prefactor_of_exp(−ΔH/RT)_per_s": 12.8}}, "400 °C": {"log10_of_the_rate_per_s": {"ωB97M-V": 0.3, "PBE0-D3(BJ)": -0.2, "r²SCAN-D4": 0.0, "ωB97M(2)": 0.0}, "spread_across_methods_in_powers_of_ten": 0.6, "in_ωB97M-V": {"set_by": "the saddle", "ΔH_kJ_per_mol": 162, "log10_of_the_prefactor_of_exp(−ΔH/RT)_per_s": 12.9}}}, "species": [{"species": "Nb(OEt)5", "name": "pentaethoxoniobium", "formula": "C10H25NbO5", "spin": "singlet", "starts_relaxed": {"by the learned potential": 56, "by DFT, until clearly higher": 2}, "in_PBE0-D3(BJ)": {"bonds_to_the_centre": [{"ligand": "OEt", "count": 3, "distances_Å": {"Nb–O": 1.913}, "bond_order": 0.89, "relaxed_force_constant_N_per_m": 302, "ligand's_intrinsic_charge_e": -0.38}, {"ligand": "OEt", "count": 2, "distances_Å": {"Nb–O": 1.888}, "bond_order": 0.94, "relaxed_force_constant_N_per_m": 356, "ligand's_intrinsic_charge_e": -0.35}], "angles_degrees": {"O–Nb–O": [85, 86, 89, 90, 93, 97, 119, 122, 171]}, "centre's_charge_e": {"intrinsic": 1.8, "Bader": 2.86}, "dipole_moment_D": 1.21, "highest_filled_level_eV": -7.56, "orbital_gap_eV": 6.63, "zero_point_energy_kJ_per_mol": 923.7, "entropy_at_298_K_J_per_mol_K": 681, "strongest_harmonic_infrared_bands_[cm⁻¹,km/mol]": [[596, 420], [1103, 307], [1138, 629], [1165, 757], [3126, 208]], "atoms_Å": "Nb 0.000 0.000 0.000; C -3.704 -0.780 -0.136; C -2.577 -1.250 -1.029; O -1.363 -1.303 -0.326; H -4.650 -0.770 -0.682; H -3.811 -1.440 0.727; H -3.509 0.230 0.230; H -2.788 -2.256 -1.406; H -2.476 -0.586 -1.895; C 1.273 -3.388 2.100; C 0.250 -2.276 2.166; O 0.613 -1.214 1.343; H 2.256 -3.027 2.408; H 1.351 -3.773 1.081; H 0.986 -4.212 2.757; H 0.151 -1.919 3.199; H -0.734 -2.645 1.847; C -1.316 0.999 3.433; C -0.020 1.344 2.736; O -0.182 1.348 1.343; H -2.100 1.707 3.158; H -1.647 -0.003 3.152; H -1.190 1.027 4.518; H 0.763 0.630 3.016; H 0.318 2.342 3.036; C 3.726 0.108 0.165; C 2.865 -0.723 -0.758; O 1.612 -0.120 -0.974; H 3.869 1.110 -0.241; H 3.258 0.192 1.147; H 4.706 -0.358 0.292; H 3.346 -0.840 -1.734; H 2.715 -1.723 -0.335; C -1.218 3.308 -2.276; C -1.732 2.304 -1.270; O -0.868 1.216 -1.168; H -1.902 4.156 -2.349; H -0.237 3.679 -1.976; H -1.125 2.852 -3.263; H -2.729 1.952 -1.565; H -1.825 2.767 -0.279"}}, {"species": "NbH(OEt)4", "name": "tetraethoxohydridoniobium", "formula": "C8H21NbO4", "spin": "singlet", "starts_relaxed": {"by the learned potential": 48, "by DFT, until clearly higher": 2}, "in_PBE0-D3(BJ)": {"bonds_to_the_centre": [{"ligand": "H", "count": 1, "distances_Å": {"Nb–H": 1.773}, "bond_order": 0.8, "relaxed_force_constant_N_per_m": 170, "ligand's_intrinsic_charge_e": -0.28}, {"ligand": "OEt", "count": 3, "distances_Å": {"Nb–O": 1.89}, "bond_order": 0.93, "relaxed_force_constant_N_per_m": 348, "ligand's_intrinsic_charge_e": -0.35}, {"ligand": "OEt", "count": 1, "distances_Å": {"Nb–O": 1.88}, "bond_order": 1.01, "relaxed_force_constant_N_per_m": 383, "ligand's_intrinsic_charge_e": -0.29}], "angles_degrees": {"H–Nb–O": [78, 79, 118, 119], "O–Nb–O": [93, 94, 97, 98, 124, 157]}, "centre's_charge_e": {"intrinsic": 1.6, "Bader": 2.66}, "dipole_moment_D": 1.78, "highest_filled_level_eV": -7.2, "orbital_gap_eV": 6.45, "zero_point_energy_kJ_per_mol": 758.9, "entropy_at_298_K_J_per_mol_K": 601, "strongest_harmonic_infrared_bands_[cm⁻¹,km/mol]": [[582, 278], [1136, 324], [1151, 258], [1162, 638], [1747, 285]], "atoms_Å": "Nb 0.000 0.000 0.000; H 1.465 0.202 -0.979; C 1.689 -0.231 3.657; C 0.358 0.147 3.049; O 0.183 -0.497 1.814; H 1.755 -1.311 3.794; H 2.507 0.084 3.007; H 1.816 0.251 4.629; H -0.462 -0.152 3.712; H 0.294 1.233 2.909; C -3.233 1.596 0.616; C -2.517 1.541 -0.715; O -1.653 0.433 -0.803; H -3.921 2.444 0.642; H -2.518 1.716 1.433; H -3.805 0.682 0.786; H -1.938 2.458 -0.868; H -3.239 1.459 -1.533; C 2.621 2.610 1.014; C 1.419 2.792 0.115; O 0.450 1.810 0.349; H 2.332 2.666 2.065; H 3.082 1.638 0.831; H 3.365 3.386 0.820; H 0.959 3.772 0.286; H 1.726 2.748 -0.935; C 2.142 -3.107 -0.456; C 1.062 -2.593 -1.382; O 0.190 -1.728 -0.716; H 2.745 -2.279 -0.080; H 2.800 -3.801 -0.984; H 1.702 -3.625 0.397; H 0.471 -3.424 -1.781; H 1.509 -2.065 -2.232"}}, {"species": "MeCHO", "name": "acetaldehyde", "formula": "C2H4O", "smiles": "CC=O", "spin": "singlet"}], "run_times": ["search over shapes, conformers and spins, with the learned potential OrbMol-v2, 3 runs (7 to 41 atoms): 18 to 831 s each on 4 vCPUs (AMD EPYC).", "PBE0-D3(BJ) relaxations and vibrations, in the DFT code, 2 runs (34 to 41 atoms): 439 to 675 s each on 16 vCPUs (AMD EPYC).", "single points in four functionals, with PBE0's charges and bond orders, in the DFT code, 3 runs (34 to 41 atoms): 164 to 357 s each on 16 vCPUs (AMD EPYC).", "PBE0-D3(BJ) relaxations and vibrations, in the DFT code (7 atoms): 23 s on 4 vCPUs (AMD EPYC).", "single points in four functionals, with PBE0's charges and bond orders, in the DFT code (7 atoms): 18 s on 4 vCPUs (AMD EPYC).", "PBE0 single points without and with spin–orbit coupling, in the DFT code, 3 runs (34 to 41 atoms): 22 to 58 s each on 16 vCPUs (AMD EPYC).", "CCSD(T) in a triple-zeta basis, and MP2 in a quadruple-zeta one, in the DFT code, 2 runs (34 to 41 atoms): 69 to 178 s each on one H200.", "PBE0 single points without and with spin–orbit coupling, in the DFT code (7 atoms): 4 s on 4 vCPUs (AMD EPYC).", "CCSD(T) in a triple-zeta basis, and MP2 in a quadruple-zeta one, in the DFT code (7 atoms): 10 s on 4 vCPUs (AMD EPYC).", "search for the saddle point, with the learned potential OrbMol-v2 (41 atoms): 2,725 s on 4 vCPUs (AMD EPYC).", "PBE0-D3(BJ) saddle search and vibrations, in the DFT code (41 atoms): 555 s on 16 vCPUs (AMD EPYC).", "CCSD(T), not tried on CPUs once it had given no value on a GPU: 2 s on 4 vCPUs (AMD EPYC)."]}